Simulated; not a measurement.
{"formula": "GaNbO4", "space_group": "I4_1md", "property": "refractive index and optical absorption", "method": {"name": "r²SCAN by independent particles, moved to HSE06's gap, without excitons, local fields, phonons or spin–orbit coupling", "program": "dft", "known_error": "In our tests on 54 crystals with direct gaps over 1.2 eV, it missed the refractive index measured below the gap by 3% on average, while Abbe numbers were about a quarter too high, and absorption near the edge was often only half the measured."}, "notes": ["The onsets share the error of HSE06's gap. In our tests on 25 oxides of early transition metals to which it gave 2 to 4 eV, HSE06 missed the measured gap, mostly an edge of absorption, by 0.4 eV on average, and was usually too wide.", "The remaining notes are on the crystal's structure and ground state.", "The gap in r²SCAN is typically 20 to 30% too narrow, by our tests."], "structure": {"cell": {"a": 6.566, "c": 6.049}, "sites": [["Ga", "4a", 0, 0, 0], ["Nb", "4a", 0, 0, 0.4901], ["O", "8b", 0, 0.1956, 0.7546], ["O", "8b", 0, 0.2006, 0.2592]], "relaxed_in": "r²SCAN", "starting_structure": "a calculated one from the Alexandria database"}, "values": {"refractive_index_at_long_wavelengths": 2.2, "electronic_permittivity": 4.86, "refractive_index_at_589_nm": 2.27, "refractive_index_at_589_nm_by_polarisation": {"across c": 2.24, "along c": 2.34}, "birefringence_at_long_wavelengths": 0.096, "birefringence_at_589_nm": 0.098, "abbe_number": 24, "onset_of_direct_absorption_at_1_per_μm_eV": 4.28, "onset_above_band_gap_eV": 0.83, "onset_of_direct_absorption_at_10_per_μm_eV": 4.94, "direct_absorption_at_589_nm_per_μm": 0, "efficiency_of_an_ideal_solar_cell_0.5_μm_thick_by_direct_absorption_percent": 0.0}, "ground_state": {"method": "r²SCAN", "program": "dft", "energy_above_hull_meV_per_atom": 52, "magnetic_order": "none"}, "notes_on_the_results": {"notes": ["Every transition is moved up by 1.07 eV, which makes the least direct gap 3.45 eV, as in HSE06. That is also its band gap.", "The transition across r²SCAN's least direct gap, at Γ, is forbidden or nearly so: its Kane energy 2|p|²/m is under 0.01 eV. The first transition at that point whose mean Kane energy is 1 eV or more lies 1.56 eV higher.", "Direct absorption that is under 1 per μm, but can still matter in a thick piece, begins at the least direct gap of 3.45 eV.", "Some polarisation reaches 1 per μm at 4.22 eV, and at 4.34 eV all of them do, a spread of 0.12 eV. By axis, it is first reached at 4.22 eV across c and 4.34 eV along c.", "Up to 10 eV, the mean ε₂, smoothed by 0.1 eV, has peaks of 7.1 at 5.3 eV and 7.8 at 6.4 eV.", "The remaining notes are on the crystal's structure and ground state.", "The crystal lies 52 meV per atom above another structure of this formula, one from the Materials Project in space group C2/m."]}, "run_times": {"this_property": ["HSE06 single point (12 atoms, 4×4×4 k-mesh): 10 s on 16 vCPUs (AMD EPYC).", "r²SCAN single point with independent-particle optics (12 atoms, 5×5×5 k-mesh, 92 bands, k·p interpolation between the k-points): 35 s on 4 vCPUs (AMD EPYC).", "r²SCAN single point with independent-particle optics (12 atoms, 5×5×5 k-mesh, 1 k-point for the optics, 27 empty bands): 12 s on 4 vCPUs (AMD EPYC).", "Together these used 5.8 vCPU-minutes."]}}